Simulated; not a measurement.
{"formula": "CrRu2Ir5", "space_group": "Fmm2", "property": "relaxed structure and formation energy", "method": {"name": "r²SCAN", "program": "dft", "known_error": "On magnetic metals in our tests, it missed measured formation enthalpies by 0.08 eV per atom and volumes by 2% on average. Its competing phases and elements may have used any of our builds. Put on one zero, their energies agreed within 0.13 meV per atom in nine of ten, but about one magnetic run in fifty ended in another state."}, "notes": ["A learned potential took the relaxation's first steps, and DFT finished it. No distortion of lower symmetry was looked for, except any that an order of spins or orbitals brings, so the crystal may be unstable against one.", "The values with spin–orbit coupling rest on a further run, with no atom moved and the spins started along c. All the others leave it out.", "The hull is built from a list of measured and predicted phases of these elements, in the same method. Most of those were relaxed by a learned potential and then loosely by DFT, which in a few left the potential's cell as it was.", "In our tests the cohesive energies of 22 transition metals missed by 0.4 eV per atom on average, and a compound carries its elements' errors in proportion.", "The states at the Fermi level are averaged over about 0.1 eV.", "A label such as Ir1 counts that element's sites, in the structure's order.", "The formation energy is relative to antiferromagnetic bcc Cr, hcp Ru and fcc Ir.", "Our list of phases has no other structure of this formula, so none was compared.", "r²SCAN puts the magnetic metals Cr, Fe and Co too low in energy beside many of their compounds, so one that has been made can seem unstable, most of all where that element is among its competing phases. In our tests, the formation energies of CoSb, Co₂P, Zr₂Co, HfCo₂, FeGe, FeSi and Cr₃Si lay about 0.1 to 0.2 eV per atom above measured ones, but those of Pt's alloys with Cr or Fe (CrPt₃, FePt, FePt₃ and Fe₃Pt) lay about as far below.", "r²SCAN can give a metal moments that are too large, or that the real one lacks, and can choose the wrong order."], "structure": {"cell": {"a": 5.43, "b": 8.661, "c": 9.416}, "sites": [["Cr", "4a", 0, 0, 0], ["Ru", "8c", 0, 0.2503, 0.1666], ["Ir", "4a", 0, 0, 0.5014], ["Ir", "8b", 0.25, 0.25, 0.4174], ["Ir", "8d", 0.2491, 0, 0.7483]], "relaxed_in": "r²SCAN", "before_relaxation": {"source": "a calculated one from the Alexandria database", "space_group": "Fmm2", "cell": {"a": 5.457, "b": 8.697, "c": 9.478}, "sites": [["Cr", "4a", 0, 0, 0], ["Ru", "8c", 0, 0.2477, 0.1639], ["Ir", "4a", 0, 0, 0.5004], ["Ir", "8b", 0.25, 0.25, 0.4165], ["Ir", "8d", 0.2492, 0, 0.7476]]}}, "values": {"formation_energy_eV_per_atom": -0.118, "energy_above_hull_meV_per_atom": 33, "cohesive_energy_eV_per_atom": 6.58, "band_gap_eV": 0.0, "states_at_fermi_level_per_eV_per_atom": 0.94, "unenhanced_sommerfeld_coefficient_mJ_per_K2_per_mol_of_atoms": 2.21, "density_g_per_cm3": 18.23, "volume_Å3_per_atom": 13.84, "magnetic_order": "antiferromagnetic", "kind_of_order_is_decided_in_this_method": true, "net_moment_μB_per_formula_unit": 0.0, "formation_energy_with_spin_orbit_eV_per_atom": -0.123, "band_gap_with_spin_orbit_eV": 0.0, "states_at_fermi_level_with_spin_orbit_per_eV_per_atom": 0.94, "dimensions_of_bonding": 3, "is_polar": true, "nearest_neighbours_Å": {"Ru–Ir": 2.66, "Cr–Ir": 2.67}, "neighbours": {"Cr": "10 Ir at 2.67 to 2.73 Å and 2 Ru at 2.68 Å [anticuboctahedron]", "Ru": "9 Ir at 2.66 to 2.72 Å, 1 Cr at 2.68 Å and 2 Ru at 2.72 Å [anticuboctahedron]", "Ir1": "2 Ru at 2.66 Å, 8 Ir (4 at 2.68, 2 at 2.69 and 2 at 2.75 Å) and 2 Cr at 2.72 Å [anticuboctahedron]", "Ir2": "2 Cr at 2.67 Å, 6 Ir (2 at 2.68, 2 at 2.69 and 2 at 2.72 Å) and 4 Ru (2 at 2.71 and 2 at 2.72 Å) [anticuboctahedron]", "Ir3": "4 Ru (2 at 2.66 and 2 at 2.67 Å), 6 Ir at 2.69 to 2.75 Å and 2 Cr at 2.71 and 2.73 Å [anticuboctahedron]"}, "lowest_mixture_of_other_formulas": [{"formula": "CrIr3", "space_group": "Pm-3m", "share_of_atoms": 0.5, "formation_energy_eV_per_atom": -0.249, "structure_is_from": "the Materials Project"}, {"formula": "RuIr", "space_group": "Pmma", "share_of_atoms": 0.5, "formation_energy_eV_per_atom": -0.052, "structure_is_from": "our own calculations"}], "energy_above_that_mixture_meV_per_atom": 33}, "run_times": {"relaxation_and_ground_state": ["The learned potential PET-OMat, first guess at the structure, which DFT may not use (8 atoms): 9 s on 4 vCPUs (AMD EPYC).", "r²SCAN single point, 4 runs (8 atoms): from 13 s (105 k-points, spin-polarised) to 30 s (8×8×8 k-mesh, spin-polarised, light settings) on 4 vCPUs (AMD EPYC), summing to 92 s.", "r²SCAN single point, 8 runs (spin-polarised): from 20 s (16 atoms, 216 k-points, light settings) to 47 s (16 atoms, 256 k-points, light settings) on 16 vCPUs (AMD EPYC), summing to 4.0 min.", "r²SCAN relaxation, 4 runs (spin-polarised): from 18 s (8 atoms, 360 k-points, 5 steps) to 58 s (16 atoms, 480 k-points, 3 steps) on 16 vCPUs, summing to 2.5 min.", "r²SCAN single point with band energies (16 atoms, 480 k-points, bands at 188 k-points, spin-polarised): 83 s on 16 vCPUs (AMD EPYC).", "r²SCAN single point with density of states (16 atoms, 108 k-points, 864-point k-mesh for the density of states, spin-polarised): 36 s on 16 vCPUs (AMD EPYC).", "r²SCAN+SOC single point with density of states (16 atoms, 108 k-points, 864-point k-mesh for the density of states): 1.9 min on 16 vCPUs (AMD EPYC).", "Together these used 2.9 vCPU-hours."]}}